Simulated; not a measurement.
{"material": "amorphous SiO₂/largely crystalline HfO₂ with an oxide layer of 75% Zr and 25% Pr", "family": "dipole layers between amorphous silica and largely crystalline hafnia", "design": {"dopant": "Pr", "codopant": "Zr", "share": 75}, "added_cations_1e14_per_cm2": {"Pr": 1.81, "Zr": 5.44}, "method": "Learned potentials made this structure. NEP89 quenched the two films, and PET-MAD relaxed them, and then, with every mass set to 25 u, melted the middle of the stack at 5000 K, held it at 3200 K for 4.5 ps, cooled it to 1400 K in 9 ps and then to 100 K, and relaxed it. r²SCAN in our DFT code at 500 eV (PAW, Γ point, dipole correction) then relaxed it for up to 12 steps, towards 0.12 eV/Å. Atoms tagged 0 stayed where the potentials put them, and those tagged 2 moved as one body. The undoped stacks' and crystalline oxides' values were calculated beforehand in our DFT code, with the same PAW files. A threshold shift is the vacuum step of a blank, which is the same stack with a layer of HfO₂, less this stack's. The learned potential is poor for open 4f shells, so it melted La in place of Pr, and only the DFT relaxation tells the two apart. There Pr is trivalent, with its 4f electrons held in the core, so their levels are left out of the gap.", "check_against_measurements": "This method missed its check: for six elements, differences between mean shifts were 0.32 V off, where 0.25 was allowed and predicting no change gives 0.44. That supports a large change's direction, and not its size. The other quantities are unchecked. No measured shift was compared for Pr. No measured shift was compared for Zr.", "limits": "There is no silicon channel, gate metal or fixed charge, and the layer was put at the interface by hand. The potentials have no explicit long-range electrostatics. PET-MAD's energies favour large dipoles more than r²SCAN's do, so it probably exaggerates differences between layers. The slab's free faces can set its gap. The melt's height is fixed by an assumed volume for each oxide, which the added thickness mostly repeats.", "note": "This is one small glass. Its step scatters from glass to glass by 0.6 to 1.2 V, depending on the layer, so only the mean of many is a prediction. A state's shares are as our DFT code divides it among the atoms, and another division would give other shares.", "caution": "Some of these results are doubtful; see the notes after them.", "zero_of_the_shifts": "The blank only adds HfO₂ to HfO₂, which should shift nothing, yet its vacuum step lies 0.26 ± 0.05 V from that of the stack with no layer, for an unknown cause. So the zero of these shifts is unsure by about that much, and those from the blank were mostly more negative than the measured ones.", "threshold_shift_of_all_cells_V": {"mean": -0.261, "standard_error": 0.068, "cells": 128, "mean_from_the_stack_with_no_layer": 0.004}, "r2SCAN": {"vacuum_step_hafnia_less_silica_eV": -1.111, "slab_gap_eV": 4.354, "highest_filled_state_shares": {"O": 0.96, "Si": 0.0, "Hf": 0.04, "Zr": 0.0, "Pr": 0.0}, "lowest_empty_state_shares": {"O": 0.32, "Si": 0.0, "Hf": 0.06, "Zr": 0.6, "Pr": 0.02}, "threshold_shift_V": 0.113, "largest_force_left_eV_per_angstrom": 0.082, "dopants": {"Pr": {"effective_coordination_number": 6.7, "oxygen_bond_angstrom": 2.441, "share_of_its_oxygens_on_Si": 0.08, "share_of_its_oxygens_on_Hf": 0.75}, "Zr": {"effective_coordination_number": 4.89, "oxygen_bond_angstrom": 2.053, "share_of_its_oxygens_on_Si": 0.1, "share_of_its_oxygens_on_Hf": 0.65}}, "Si_O_Si_bridges": 46, "oxygens_on_one_Si": 4, "O_O_bonds": 0}, "structure_from_the_learned_potentials": {"cell_angstrom": [10.5, 10.5, 30.0], "elements": "O O Si Si Si Si O Si O O O Si O O O O O O O O Si Si Si Si O O O O O O O Si O O O O O O Si O Si O O O Si Si Si Si O O Si Si Si O O O Si O O O O O O Si Si Si O O O O O O Hf O O O Hf O Hf O O Hf Hf O Hf O O O O Hf O Hf Hf O O O O O O O O O O O O O O O O Hf O O Hf Hf O Hf O O O O Hf Hf Hf O Hf Hf Hf Hf O O O O O O Hf O O O O Hf Hf O O Hf O O Zr Pr O Zr Pr O Zr O O O O O O O O Zr Zr O O O Zr", "tags": "01000011111001110101001001000010001001101101101111101111101100010011000011211122222122212221112211222121211111121222211212121221121122211211212111111111111111111111111", "positions_angstrom": [[1.488, 1.186, 7.292], [3.594, 1.491, 10.152], [5.208, 3.607, 6.636], [2.001, 6.512, 8.857], [0.108, 1.765, 7.987], [2.524, 10.424, 7.066], [10.057, 5.537, 11.911], [8.156, 1.875, 12.987], [3.186, 3.215, 12.005], [3.742, 0.615, 12.636], [7.822, 3.423, 12.669], [10.142, 4.735, 8.287], [2.964, 9.984, 8.585], [1.089, 7.25, 12.926], [4.666, 9.646, 10.617], [2.419, 7.526, 16.237], [0.076, 7.246, 5.493], [3.136, 5.79, 12.45], [6.92, 10.474, 6.505], [5.566, 9.242, 13.059], [5.449, 0.636, 6.839], [6.545, 5.991, 6.778], [4.025, 4.609, 11.828], [3.738, 6.014, 6.501], [5.057, 3.62, 8.253], [6.594, 3.799, 10.313], [7.717, 6.801, 6.022], [5.443, 2.107, 6.159], [2.614, 6.814, 5.669], [1.752, 9.341, 6.134], [2.164, 7.105, 10.359], [5.653, 4.68, 9.316], [9.348, 0.839, 7.477], [1.266, 7.563, 7.861], [7.0, 0.865, 12.444], [9.539, 5.99, 7.466], [3.376, 6.123, 8.086], [3.192, 8.472, 12.409], [8.996, 5.916, 10.749], [9.103, 8.836, 6.608], [4.264, 9.631, 12.196], [0.084, 1.801, 9.6], [10.342, 3.314, 7.506], [9.495, 1.522, 12.129], [6.862, 4.367, 11.814], [9.23, 7.217, 6.422], [2.959, 1.652, 11.634], [7.065, 9.757, 12.702], [4.42, 5.101, 10.313], [9.164, 4.755, 9.608], [10.465, 0.946, 10.979], [4.172, 0.146, 9.464], [10.492, 6.123, 13.361], [7.553, 5.81, 11.52], [9.156, 7.424, 10.125], [9.705, 7.645, 16.572], [2.389, 7.148, 11.977], [7.96, 9.428, 8.702], [1.44, 1.086, 11.635], [9.933, 9.96, 10.523], [6.523, 4.466, 6.21], [3.907, 4.44, 6.073], [3.986, 0.092, 6.319], [8.657, 8.988, 10.136], [1.427, 7.761, 6.244], [8.323, 10.082, 7.275], [5.451, 4.506, 12.615], [0.56, 4.934, 14.328], [5.176, 6.732, 6.311], [1.083, 5.178, 8.897], [6.45, 5.825, 8.429], [5.37, 0.556, 8.458], [7.637, 1.823, 20.325], [4.13, 0.431, 19.017], [7.605, 4.249, 22.685], [5.633, 6.692, 16.559], [5.921, 9.658, 19.083], [9.335, 5.65, 20.809], [7.606, 8.03, 24.064], [0.611, 6.783, 22.483], [4.106, 4.254, 22.695], [5.856, 5.365, 22.968], [4.104, 8.033, 24.07], [0.687, 5.79, 19.03], [5.856, 0.121, 22.977], [0.606, 4.254, 22.694], [9.355, 1.484, 24.457], [4.038, 8.329, 18.732], [2.355, 1.489, 24.464], [4.105, 2.785, 24.088], [5.856, 1.486, 24.454], [0.61, 7.153, 20.489], [7.566, 6.976, 20.289], [9.36, 2.962, 20.64], [2.356, 9.181, 24.501], [2.356, 3.933, 24.507], [7.564, 0.445, 18.809], [0.609, 0.446, 18.783], [9.352, 3.929, 24.506], [0.608, 9.508, 22.684], [4.098, 1.536, 22.501], [7.563, 8.432, 18.679], [2.354, 6.738, 24.448], [2.274, 0.396, 20.822], [7.604, 1.531, 22.499], [7.357, 4.03, 16.126], [8.029, 2.98, 18.501], [5.247, 9.839, 16.974], [5.88, 2.907, 20.219], [7.872, 2.205, 16.47], [9.358, 8.189, 20.433], [4.094, 6.784, 22.484], [9.241, 9.652, 18.942], [0.608, 8.031, 24.069], [5.858, 9.177, 24.496], [2.356, 0.127, 22.982], [7.606, 9.504, 22.678], [2.382, 8.174, 20.637], [7.805, 5.708, 18.677], [4.104, 9.508, 22.684], [2.343, 9.647, 19.209], [0.606, 2.784, 24.089], [4.168, 1.878, 20.437], [9.357, 6.734, 24.436], [0.593, 1.824, 20.38], [9.356, 5.365, 22.968], [2.355, 5.371, 22.973], [4.163, 6.919, 20.391], [5.898, 0.407, 20.824], [5.859, 3.931, 24.507], [5.842, 8.196, 20.499], [2.555, 10.19, 17.157], [5.854, 6.737, 24.435], [0.607, 1.536, 22.502], [7.606, 2.782, 24.085], [3.766, 2.879, 18.459], [9.36, 0.39, 20.707], [9.354, 9.174, 24.494], [2.383, 5.62, 20.87], [9.428, 4.413, 19.102], [9.357, 0.121, 22.977], [3.976, 5.628, 18.856], [7.604, 6.777, 22.48], [2.363, 4.381, 19.153], [9.351, 6.982, 14.133], [5.888, 5.709, 20.796], [0.877, 6.75, 17.185], [5.819, 4.309, 18.219], [0.744, 8.366, 18.652], [4.001, 1.268, 17.083], [7.903, 6.168, 16.048], [7.978, 9.395, 13.967], [0.847, 3.809, 15.979], [5.827, 2.011, 16.796], [9.358, 10.185, 16.847], [2.074, 4.903, 17.064], [0.636, 10.094, 14.877], [0.641, 3.218, 18.826], [2.247, 2.123, 16.129], [9.947, 5.013, 16.953], [2.409, 2.927, 20.648], [4.275, 8.066, 16.726], [9.564, 9.002, 15.066], [8.237, 1.697, 14.574], [7.575, 9.075, 11.328], [10.044, 2.305, 16.401], [0.776, 0.638, 16.569]]}, "structure_after_r2SCAN": {"cell_angstrom": [10.5, 10.5, 30.0], "elements": "O O Si Si Si Si O Si O O O Si O O O O O O O O Si Si Si Si O O O O O O O Si O O O O O O Si O Si O O O Si Si Si Si O O Si Si Si O O O Si O O O O O O Si Si Si O O O O O O Hf O O O Hf O Hf O O Hf Hf O Hf O O O O Hf O Hf Hf O O O O O O O O O O O O O O O O Hf O O Hf Hf O Hf O O O O Hf Hf Hf O Hf Hf Hf Hf O O O O O O Hf O O O O Hf Hf O O Hf O O Zr Pr O Zr Pr O Zr O O O O O O O O Zr Zr O O O Zr", "tags": "01000011111001110101001001000010001001101101101111101111101100010011000011211122222122212221112211222121211111121222211212121221121122211211212111111111111111111111111", "positions_angstrom": [[1.488, 1.186, 7.292], [3.615, 1.501, 10.143], [5.208, 3.607, 6.636], [2.001, 6.512, 8.857], [0.108, 1.765, 7.987], [2.524, 10.424, 7.066], [10.189, 5.56, 11.739], [8.248, 1.902, 12.934], [3.205, 3.22, 12.012], [3.814, 0.631, 12.615], [7.873, 3.438, 12.63], [10.142, 4.735, 8.287], [2.964, 9.984, 8.585], [1.137, 7.383, 12.823], [4.725, 9.668, 10.611], [3.057, 7.768, 15.884], [0.076, 7.246, 5.493], [3.163, 5.812, 12.43], [6.92, 10.474, 6.505], [5.659, 9.292, 13.103], [5.449, 0.636, 6.839], [6.545, 5.991, 6.778], [4.046, 4.615, 11.824], [3.738, 6.014, 6.501], [5.057, 3.62, 8.253], [6.6, 3.804, 10.305], [7.717, 6.801, 6.022], [5.443, 2.107, 6.159], [2.614, 6.814, 5.669], [1.752, 9.341, 6.134], [2.227, 7.137, 10.331], [5.653, 4.68, 9.316], [9.348, 0.839, 7.477], [1.266, 7.563, 7.861], [7.046, 0.908, 12.466], [9.539, 5.99, 7.466], [3.376, 6.123, 8.086], [3.324, 8.471, 12.396], [9.014, 5.922, 10.69], [9.103, 8.836, 6.608], [4.365, 9.654, 12.196], [0.138, 1.8, 9.585], [10.342, 3.314, 7.506], [9.532, 1.534, 12.021], [6.894, 4.375, 11.798], [9.23, 7.217, 6.422], [2.996, 1.653, 11.628], [7.166, 9.801, 12.715], [4.418, 5.094, 10.305], [9.13, 4.741, 9.568], [10.528, 0.919, 10.934], [4.172, 0.146, 9.464], [10.559, 6.199, 13.182], [7.601, 5.809, 11.504], [9.148, 7.429, 10.07], [10.438, 7.762, 15.987], [2.475, 7.195, 11.94], [7.96, 9.428, 8.702], [1.492, 1.054, 11.615], [9.987, 9.934, 10.49], [6.523, 4.466, 6.21], [3.907, 4.44, 6.073], [3.986, 0.092, 6.319], [8.678, 8.994, 10.119], [1.427, 7.761, 6.244], [8.323, 10.082, 7.275], [5.478, 4.509, 12.596], [0.714, 5.068, 14.144], [5.176, 6.732, 6.311], [1.083, 5.178, 8.897], [6.45, 5.825, 8.429], [5.37, 0.556, 8.458], [8.2, 2.126, 19.978], [4.674, 0.717, 18.658], [8.19, 4.566, 22.321], [6.203, 6.982, 16.317], [6.504, 9.979, 18.679], [9.928, 5.978, 20.47], [8.191, 8.347, 23.7], [1.196, 7.1, 22.119], [4.691, 4.572, 22.331], [6.442, 5.683, 22.605], [4.689, 8.35, 23.706], [1.279, 6.073, 18.697], [6.441, 0.438, 22.613], [1.191, 4.571, 22.331], [9.941, 1.801, 24.093], [4.621, 8.631, 18.339], [2.94, 1.806, 24.1], [4.691, 3.102, 23.724], [6.441, 1.803, 24.091], [1.193, 7.447, 20.128], [8.127, 7.306, 19.947], [9.95, 3.25, 20.329], [2.941, 9.498, 24.137], [2.941, 4.25, 24.144], [8.167, 0.813, 18.335], [1.18, 0.713, 18.412], [9.937, 4.246, 24.142], [1.194, 9.825, 22.321], [4.683, 1.853, 22.138], [8.157, 8.754, 18.326], [2.939, 7.056, 24.084], [2.853, 0.695, 20.448], [8.189, 1.848, 22.135], [7.903, 4.231, 15.888], [8.542, 3.331, 18.27], [5.832, 10.181, 16.614], [6.413, 3.196, 19.892], [8.341, 2.398, 16.34], [9.944, 8.5, 20.087], [4.679, 7.101, 22.12], [9.844, 9.938, 18.613], [1.193, 8.348, 23.705], [6.443, 9.494, 24.132], [2.941, 0.444, 22.618], [8.191, 9.821, 22.314], [2.965, 8.482, 20.255], [8.35, 6.019, 18.378], [4.689, 9.825, 22.321], [2.918, 9.926, 18.828], [1.191, 3.101, 23.725], [4.7, 2.172, 20.076], [9.942, 7.051, 24.072], [1.162, 2.114, 20.011], [9.941, 5.682, 22.604], [2.94, 5.688, 22.609], [4.737, 7.222, 20.012], [6.514, 0.7, 20.426], [6.444, 4.248, 24.143], [6.405, 8.512, 20.102], [3.114, 10.422, 16.756], [6.439, 7.054, 24.071], [1.193, 1.853, 22.138], [8.191, 3.099, 23.721], [4.269, 3.166, 18.138], [9.907, 0.692, 20.34], [9.94, 9.491, 24.13], [2.96, 5.935, 20.521], [9.986, 4.721, 18.808], [9.942, 0.438, 22.614], [4.512, 5.92, 18.5], [8.189, 7.095, 22.117], [2.918, 4.673, 18.814], [9.345, 7.049, 13.805], [6.458, 6.024, 20.435], [1.532, 6.986, 16.82], [6.357, 4.575, 17.922], [1.302, 8.632, 18.266], [4.497, 1.579, 16.75], [8.436, 6.401, 15.884], [8.172, 9.47, 13.908], [1.237, 3.986, 15.779], [6.295, 2.36, 16.604], [9.965, 10.239, 16.503], [2.581, 5.128, 16.701], [1.024, 10.356, 14.412], [1.194, 3.493, 18.462], [2.693, 2.358, 15.816], [10.438, 5.232, 16.769], [2.952, 3.237, 20.324], [4.888, 8.388, 16.324], [9.995, 9.199, 14.689], [8.52, 1.701, 14.485], [7.608, 9.12, 11.316], [10.497, 2.426, 16.161], [1.305, 0.788, 16.152]]}, "notes_on_the_results": {"known_limit": "Where our DFT code holds a lanthanide's 4f shell in the core, it uses pslibrary's PAW files with an added f projector. That projector was set by agreement with VASP, so a repeat in VASP isn't wholly independent. "}, "run_times": ["melt and quench of 2 cells with the learned potential PET-MAD, 64 runs (167 atoms): 2,138 to 7,939 s each on 4 vCPUs (AMD EPYC, Intel Xeon).", "r²SCAN relaxation in our DFT code, 128 runs (167 atoms): 136 to 1,283 s each on 16 vCPUs (AMD EPYC, Intel Xeon).", "HSE06 single point in our DFT code, 4 runs (167 atoms): 531 to 1,352 s each on 16 vCPUs (AMD EPYC, Intel Xeon)."]}